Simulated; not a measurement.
{"subject": "Segregation of P to the coincidence interface of Ru(0001) with N-terminated WC-type TaN(0001)", "series": ["Guests at the coincidence interface of Ru(0001) with N-terminated WC-type TaN(0001), in which the guest changes", "P at the interfaces of Ru (hcp), in which the other material or the faces that meet changes"], "method": "Plane-wave PAW r²SCAN, at a cutoff of 510 eV, with no spin–orbit coupling, zero-point energy or entropy. The periodic cell has 187 sites and one guest for every 1.01 nm² of the interface, 10.8 Å from its images. Its size is fixed, and its second interface, whose atoms are held, is 12.3 Å away across the Ru. The learned potential PET-MAD proposed forms at the interface from 72 starts. r²SCAN relaxed 8 of those forms, mostly the likeliest to be lowest. The perfect crystal, in a cell of 96 sites, was searched likewise. The starts had the guest both on sites and in holes, and an atom that it replaces goes to the perfect crystal. A guest beside a vacancy wasn't tried, and a large one may lie lower there. Nor was it tried on the sites of the TaN or inside that, where it may lie lower. Relaxations ran to 0.015 eV/Å, looser than the program's default, on 4 k-points with a Gaussian smearing of 0.25 eV. Each energy is a single point on 25 k-points, at a smearing of 0.15 eV, with a search for lower electronic states, extrapolated to no smearing. In those the program solves a few k-points and interpolates to the rest, which isn't its default, and the search's trials take a coarser mesh. The other cells' meshes are about as dense. The other methods are such single points on r²SCAN's lowest structures, scaled to their own volume of Ru: PBEsol (480 eV, lengths × 0.9954) and RPBE (480 eV, lengths × 1.0116). Neighbours are an element's atoms up to 1.25 times as far as its nearest. A segregation energy is a form's energy less that of the guest's lowest form in the perfect crystal, so a negative one means that the interface binds it. Whether the guest would dissolve or precipitate isn't tested.", "known_errors": "In our tests on 6 cases at interfaces, twice the area moved the lowest segregation energy by 0.04 eV on average (8% of the mean size, and at most 0.11 eV), and the change in the work of separation by 0.07 eV on average (8% of the mean size, and at most 0.18 eV). Harder searches on other potentials found a form over 0.05 eV lower, in the bulk or at the interface, in none of 20 random cases, and on the faces in 4 of 20. None of those tests had a compound wire or SiO2. ", "lab_check": "Too few measurements could be compared to pass or fail our segregation energies at interfaces. Against the only one, a loosely measured enthalpy at Al's interface with Al₂O₃, r²SCAN bound the guest too weakly, by 57% of the measured size.", "clean_interface": {"method": "r²SCAN", "surface_cells_of_wire_and_partner": [16, 13], "angle_between_their_shortest_lattice_vectors_deg": 13.9, "wire_strain_percent": 0, "partner_principal_strains_percent": [2.2, 2.2], "wire_thickness_A": 12.3, "partner_thickness_A": 10.0, "wire_atoms_in_a_full_layer": 16, "wire_atoms_added_at_the_interface": 0, "wires_outer_layers": [{"atoms": 16, "spacing_from_the_partners_first_layer_A": 1.81}], "pairs_across_the_interface": {"Ru-N": {"shortest_A": 1.97, "within_2.6_A": {"pairs_per_nm2": 18.7, "mean_A": 2.11}}, "Ru-Ta": {"shortest_A": 2.98, "within_3.79_A": {"pairs_per_nm2": 35.5, "mean_A": 3.43}}}, "work_of_separation_J_m2": 3.05, "work_of_parting_one_layer_within_the_wire_J_m2": 5.81, "found_by": "learned potentials' searches over translations and the number of the wire's atoms, with the lowest forms relaxed in r²SCAN. The orientation and termination were chosen, and the interface was kept sharp."}, "in_the_perfect_crystal": [{"form": "in place of Ru", "r²SCAN": {"site_without_the_guest": {"neighbours": "12 Ru at a mean 2.67 Å", "Voronoi_volume_A3": 13.5}, "guest_to_neighbours_A": {"Ru": [2.63, 2.63, 2.63, 2.63, 2.63, 2.64, 2.71, 2.71, 2.72, 2.72, 2.72, 2.72]}, "guest_Voronoi_volume_A3": 13.5, "largest_move_of_the_host_A": 0.02, "guest_Bader_charge_e": -0.37}}], "at_the_interface": [{"form": "in place of Ru, 0.9 Å from the plane", "such_places_per_nm2": 2.96, "r²SCAN": {"site_without_the_guest": {"neighbours": "1 N at a mean 2.17 Å and 9 Ru at a mean 2.65 Å", "Voronoi_volume_A3": 12.7}, "guest_off_that_site_A": 0.45, "guest_to_neighbours_A": {"Ru": [2.32, 2.34, 2.35, 2.51, 2.52, 2.55, 2.87, 2.87, 2.87], "N": [2.75, 3.03, 3.05]}, "guest_Voronoi_volume_A3": 12.9, "largest_move_of_the_host_A": 0.3, "guest_Bader_charge_e": -0.12, "segregation_energy_eV": -0.94}}, {"form": "in place of Ru, 0.8 Å from the plane (the tightest site)", "such_places_per_nm2": 2.96, "r²SCAN": {"site_without_the_guest": {"neighbours": "2 N at a mean 2.23 Å, 9 Ru at a mean 2.69 Å and 3 Ta at a mean 3.49 Å", "Voronoi_volume_A3": 12.6}, "guest_off_that_site_A": 0.58, "guest_to_neighbours_A": {"Ru": [2.27, 2.32, 2.34, 2.43, 2.48, 2.56], "N": [2.79, 2.83, 3.34]}, "guest_Voronoi_volume_A3": 12.7, "largest_move_of_the_host_A": 0.46, "guest_Bader_charge_e": -0.09, "segregation_energy_eV": -0.87}}, {"form": "in place of Ru, 0.9 Å from the plane", "such_places_per_nm2": 2.96, "r²SCAN": {"site_without_the_guest": {"neighbours": "1 N at a mean 2.12 Å and 9 Ru at a mean 2.69 Å", "Voronoi_volume_A3": 12.8}, "guest_off_that_site_A": 0.49, "guest_to_neighbours_A": {"Ru": [2.32, 2.32, 2.36, 2.49, 2.58, 2.75, 2.83, 2.89], "N": [2.68, 3.0, 3.01]}, "guest_Voronoi_volume_A3": 13.1, "largest_move_of_the_host_A": 0.22, "guest_Bader_charge_e": -0.12, "segregation_energy_eV": -0.87}}, {"form": "in place of Ru, 0.9 Å from the plane", "such_places_per_nm2": 2.96, "r²SCAN": {"site_without_the_guest": {"neighbours": "1 N at a mean 1.99 Å and 9 Ru at a mean 2.66 Å", "Voronoi_volume_A3": 12.8}, "guest_off_that_site_A": 0.42, "guest_to_neighbours_A": {"N": [1.74]}, "guest_Voronoi_volume_A3": 12.4, "largest_move_of_the_host_A": 0.14, "guest_Bader_charge_e": 0.5, "segregation_energy_eV": -0.76}}, {"form": "in place of Ru, 1.0 Å from the plane", "such_places_per_nm2": 0.99, "r²SCAN": {"site_without_the_guest": {"neighbours": "1 N at a mean 1.97 Å and 9 Ru at a mean 2.65 Å", "Voronoi_volume_A3": 12.6}, "guest_to_neighbours_A": {"N": [1.74]}, "guest_Voronoi_volume_A3": 12.5, "largest_move_of_the_host_A": 0.05, "guest_Bader_charge_e": 0.45, "segregation_energy_eV": -0.69}}, {"form": "in place of Ru, 0.9 Å from the plane", "such_places_per_nm2": 2.96, "r²SCAN": {"site_without_the_guest": {"neighbours": "1 N at a mean 2.00 Å and 9 Ru at a mean 2.66 Å", "Voronoi_volume_A3": 12.8}, "guest_off_that_site_A": 0.37, "guest_to_neighbours_A": {"N": [1.75]}, "guest_Voronoi_volume_A3": 12.4, "largest_move_of_the_host_A": 0.11, "guest_Bader_charge_e": 0.46, "segregation_energy_eV": -0.68}}, {"form": "in place of Ru, 3.0 Å from the plane (the roomiest site)", "such_places_per_nm2": 2.96, "r²SCAN": {"site_without_the_guest": {"neighbours": "12 Ru at a mean 2.67 Å", "Voronoi_volume_A3": 13.5}, "guest_to_neighbours_A": {"Ru": [2.38, 2.54, 2.56, 2.57, 2.64, 2.65, 2.68, 2.74, 2.75, 2.78, 2.82, 2.9]}, "guest_Voronoi_volume_A3": 13.2, "largest_move_of_the_host_A": 0.33, "guest_Bader_charge_e": -0.29, "segregation_energy_eV": -0.26}}], "lowest_form": {"segregation_energy_eV": {"r²SCAN": -0.94, "PBEsol": -0.78, "RPBE": -1.05}, "agreement": "The methods agree on the sign. In r²SCAN, PBEsol and RPBE the interface binds the guest. They span 0.27 eV, or 26% of the largest."}, "cohesion": {"method": "The cell is parted between its two materials by 13 Å of vacuum, with a dipole correction, and relaxed. The change in the work of separation is the guest's energy on the faces less that in its lowest form at the interface (Rice and Wang's measure), so a positive one strengthens it and a negative one embrittles it. This is ideal brittle parting, with no plasticity, and it matters only as far as the guest gathers there. r²SCAN relaxed 5 of the potential's forms on the faces. The two materials stay joined at the cell's second interface.", "lab_check": "This sort missed its lab check, of the sign of a guest's effect on adhesion. With the guest in the lowest form that counted on either face, r²SCAN (in some cases r²SCAN+rVV10) had the right sign in 12 of 13 cases where it lowers a measured adhesion, and in 6 of 11 where it raises one (3 of 11 before we found values on oxides' faces unsound, and stopped counting them). With the guest kept on the wire's face those were 9 of 13 and 9 of 11. Most of the measurements are loose, and a bare face can be far more reactive than a real one.", "doubts": ["Some of these results are doubtful; see the notes after them."], "with_the_guest_on_the_face_of_the_wire": {"form": "added, 1.6 Å beyond the outermost plane of the face of Ru", "r²SCAN": {"guest_to_neighbours_A": {"Ru": [2.29, 2.29, 2.29]}, "largest_move_of_the_host_A": 0.15, "guest_Bader_charge_e": -0.19, "change_in_work_function_eV": 0.06, "segregation_energy_eV": -2.61}, "change_in_work_of_separation_eV_per_guest": {"r²SCAN": -1.66, "PBEsol": -1.57, "RPBE": -1.4}, "at_this_coverage": {"r²SCAN": {"J_m2": -0.26, "percent_of_the_clean_work": -8.6}}, "agreement": "The methods agree on the sign. In r²SCAN, PBEsol and RPBE it lowers the work of separation of the interface. They span 0.26 eV, or 16% of the largest."}, "with_the_guest_on_the_face_of_the_other_material": {"form": "added, 1.1 Å beyond the outermost plane of the face of TaN", "r²SCAN": {"guest_to_neighbours_A": {"N": [1.75, 1.75, 1.75]}, "largest_move_of_the_host_A": 0.29, "guest_Bader_charge_e": 2.18, "change_in_work_function_eV": -0.29, "segregation_energy_eV": -1.52}, "change_in_work_of_separation_eV_per_guest": {"r²SCAN": -0.58, "PBEsol": -0.69, "RPBE": -0.18}, "at_this_coverage": {"r²SCAN": {"J_m2": -0.09, "percent_of_the_clean_work": -3.0}}, "agreement": "The methods agree on the sign. In r²SCAN, PBEsol and RPBE it lowers the work of this parting, which isn't the easiest. They span 0.51 eV, or 74% of the largest."}, "notes_on_the_results": {"doubts": ["So its faces are metastable, and the value of a guest that disturbs them is unsure by up to about 0.5 eV."]}}, "structure": {"about": "The lowest form at the interface, relaxed in r²SCAN, in Å, from the guest outwards. The interface is normal to z.", "cell": [[10.817, 0.0, 0.0], [-5.409, 9.368, 0.0], [-5.409, 3.123, 22.328]], "atoms": "P 0.00 0.00 0.00; Ru -1.40 -0.80 -1.68; Ru 1.41 -0.76 -1.71; Ru -0.01 1.63 -1.69; Ru -2.43 0.13 0.60; Ru 1.20 -2.17 0.43; Ru 1.35 2.12 0.48; N -1.39 0.40 2.34; Ru -1.46 -2.43 0.42; Ru -1.32 2.51 0.42; Ru 2.83 -0.01 0.45; N 1.61 1.17 2.28; N 0.77 -1.80 2.34; Ru -2.69 1.57 -1.61; Ru 0.00 -3.10 -1.66; Ru 2.72 1.58 -1.62; Ru -0.01 0.02 -3.76; Ta -0.07 1.60 3.44; Ta -0.89 -1.25 3.48; N -2.10 -2.46 2.32; N -0.50 3.30 2.22; Ta 2.01 -0.54 3.44; N 3.65 -1.05 2.20; Ru -4.02 -0.75 -1.60; Ru 2.70 -3.08 -1.64; Ru 1.34 3.90 -1.62; Ru -2.72 -3.11 -1.65; Ru 4.09 -0.77 -1.62; Ru -1.34 3.96 -1.63; Ru 1.34 -2.33 -3.78; Ru -2.72 0.04 -3.77; Ru -3.96 2.41 0.42; Ru 1.37 2.37 -3.76; Ru -1.36 -2.35 -3.78; Ru 4.01 -2.31 0.50; Ru 2.74 0.04 -3.78; Ru -1.38 2.39 -3.77; Ta -3.00 0.87 3.48; Ru -4.04 -2.38 0.48; Ru 0.04 4.69 0.55; N -4.23 -0.33 2.21; N -3.44 2.55 2.34; Ta 1.21 -3.44 3.46; Ta 2.83 2.34 3.47; N -1.30 0.40 4.96; N 2.45 4.06 2.33; N 0.79 -1.75 4.95; Ru 2.69 -4.56 0.41; N 1.60 1.13 4.94; Ru -5.31 0.05 0.49; N 2.85 -3.98 2.32; Ta -3.82 -2.01 3.45; Ta -2.14 3.74 3.47; Ta -1.73 -4.14 3.46; Ta 0.75 4.49 3.45; Ru -5.39 1.58 -1.64; Ru -4.06 3.93 -1.66; N -2.14 -2.48 4.94; N -0.48 3.28 4.93; Ru 4.05 -2.32 -3.76; Ru -0.01 -4.65 -3.78; Ta 4.10 -2.72 3.44; Ru -4.06 2.37 -3.76; Ru 4.06 2.37 -3.76; Ru -0.02 1.59 -5.88; Ru 1.34 -0.74 -5.90; Ru -1.37 -0.76 -5.90; N 3.69 -1.04 4.91; Ru 5.41 -3.09 -1.60; N -4.23 -0.34 4.93; N -3.39 2.55 4.96; Ta -0.88 -1.28 6.35; Ta -0.05 1.60 6.35; Ru 2.69 -4.65 -3.76; Ru 5.42 0.02 -3.75; Ta 2.03 -0.56 6.34; Ru 2.69 1.60 -5.90; Ru -2.72 1.59 -5.90; Ru -0.02 -3.09 -5.94; Ta -5.90 0.14 3.43; Ta -5.07 3.04 3.47; N 2.87 -3.93 4.94; N 5.76 -3.22 2.17; N -6.34 1.87 2.33; Ta -2.96 0.87 6.35; Ru -6.68 2.32 0.42; Ru -5.41 4.72 0.39; Ru 4.05 -0.75 -5.90; Ru 2.69 -3.08 -5.93; Ta 1.20 -3.44 6.34; Ta 2.85 2.32 6.35; N -5.47 4.73 2.36; Ta -3.80 -2.00 6.34; Ta -2.13 3.76 6.35; Ta 0.77 4.48 6.34; N -1.28 0.40 7.76; N 0.80 -1.75 7.74; Ru -6.75 3.93 -1.66; Ru -0.04 0.03 -8.00; N 1.61 1.13 7.76; Ta 4.11 -2.72 6.34; Ru 5.41 -4.65 -3.74; Ru 6.75 -2.31 -3.76; Ru 1.34 -5.44 -5.94; Ru 5.40 1.59 -5.92; N -6.30 1.84 4.95; N 5.76 -3.20 4.91; N -2.13 -2.48 7.74; N -0.47 3.27 7.76; Ru 1.33 2.37 -8.00; Ru 2.69 0.03 -8.02; Ru -1.38 2.38 -8.01; Ru -2.74 0.03 -8.02; Ru 1.32 -2.31 -8.05; Ru -1.40 -2.33 -8.05; Ru 5.38 -3.09 -5.90; Ta -5.88 0.16 6.34; Ta -5.05 3.04 6.34; N 3.70 -1.04 7.75; N -5.46 4.73 4.96; N -3.37 2.54 7.74; N -4.21 -0.33 7.76; Ru 4.04 -5.43 -5.90; Ru 6.74 -0.76 -5.90; Ru 4.03 -2.29 -8.05; Ru -0.03 -4.65 -8.07; Ru 4.05 2.36 -8.05; Ru -8.11 4.59 0.42; Ru -4.08 2.38 -8.05; Ta -0.84 -1.27 9.23; Ta -0.04 1.60 9.26; Ta 2.05 -0.55 9.22; Ru 2.67 -4.63 -8.04; Ru 5.39 0.03 -8.05; Ta -2.94 0.86 9.22; N -2.54 5.44 7.74; Ru 8.11 -4.66 -3.76; N -6.29 1.83 7.74; Ru -0.04 1.60 -10.03; Ta -3.79 -2.01 9.23; Ta -2.12 3.73 9.23; N 5.77 -3.20 7.76; Ru 1.37 -0.69 -10.07; Ru -1.33 -0.80 -10.08; Ta 0.77 4.48 9.22; Ta 4.12 -2.72 9.23; Ru 6.74 -5.44 -5.91; Ru 8.08 -3.10 -5.92; N -8.39 4.01 4.95; Ru -2.72 1.52 -10.07; N 0.84 -1.80 10.36; N -1.32 0.35 10.47; Ru 2.68 1.67 -10.08; N -5.46 4.72 7.72; Ru -0.01 -3.09 -10.12; N 1.68 1.11 10.47; Ru 5.38 -4.64 -8.02; Ru 6.72 -2.32 -8.06; N -2.10 -2.49 10.36; Ta -7.13 5.21 6.34; Ru 4.04 -0.64 -10.12; Ta -5.04 3.02 9.21; Ta -5.85 0.15 9.23; Ru 2.62 -3.04 -10.18; N -0.48 3.33 10.47; N 3.71 -1.03 10.47; N -3.42 2.54 10.36; N -4.18 -0.34 10.47; Ru 1.30 -5.45 -10.12; Ru 5.43 1.61 -10.18; Ta -4.18 5.91 9.21; Ru 5.27 -3.12 -10.12; N -2.55 5.42 10.36; N -5.05 -3.21 10.47; N -8.39 4.01 7.74; Ru 3.94 -5.46 -10.08; Ru 6.80 -0.82 -10.12; N -6.28 1.86 10.36; Ru 8.09 -4.66 -8.05; Ru 9.45 -5.44 -5.94; Ta -7.97 2.33 9.23; N -5.45 4.72 10.31; Ta -7.12 5.22 9.21; Ru 6.64 -5.41 -10.07; Ru 8.06 -3.15 -10.18; N -8.35 4.05 10.36; Ru 9.42 -5.41 -10.12"}, "run_times": ["relaxations with the learned potential PET-MAD, which propose the guest's sites, 3 runs (96 to 187 atoms): 162 to 350 s each on 16 vCPUs (AMD EPYC, Intel Xeon).", "r²SCAN relaxation, 3 runs (96 to 97 atoms): 80 to 297 s each on 8 vCPUs (AMD EPYC, Intel Xeon).", "r²SCAN single point, with a search for lower electronic states, in the DFT code, 2 runs (96 atoms): 664 to 956 s each on 8 vCPUs (AMD EPYC).", "PBEsol stresses of the perfect crystal, for its lattice, in the DFT code (2 atoms): 13 s on 16 vCPUs (AMD EPYC).", "PBEsol single point, with a search for lower electronic states, in the DFT code, 2 runs (96 atoms): 578 to 718 s each on 8 vCPUs (AMD EPYC).", "RPBE stresses of the perfect crystal, for its lattice, in the DFT code (2 atoms): 13 s on 16 vCPUs (AMD EPYC).", "RPBE single point, with a search for lower electronic states, in the DFT code, 2 runs (96 atoms): 581 to 588 s each on 8 vCPUs (AMD EPYC).", "r²SCAN relaxation, 16 runs (187 to 188 atoms): 309 to 2,495 s each on 16 vCPUs (AMD EPYC, Intel Xeon).", "r²SCAN single point, with a search for lower electronic states, in the DFT code, in which at least one calculation stopped for want of memory, 2 runs (187 atoms): 127 to 2,341 s each on 16 vCPUs (AMD EPYC).", "r²SCAN single point, with a search for lower electronic states, in the DFT code, 2 runs (187 atoms): 135 to 385 s each on one H200.", "r²SCAN single point, with a search for lower electronic states, in the DFT code, 6 runs (187 atoms): 1,819 to 4,882 s each on 16 vCPUs (AMD EPYC, Intel Xeon).", "r²SCAN single point, with a search for lower electronic states, in the DFT code (187 atoms): 2,175 s on 32 vCPUs (Intel Xeon).", "PBEsol single point, with a search for lower electronic states, in the DFT code (187 atoms): 1,576 s on 16 vCPUs (Intel Xeon).", "PBEsol single point, with a search for lower electronic states, in the DFT code, 2 runs (187 atoms): 44 to 80 s each on one H200.", "RPBE single point, with a search for lower electronic states, in the DFT code (187 atoms): 1,651 s on 16 vCPUs (Intel Xeon).", "RPBE single point, with a search for lower electronic states, in the DFT code, 2 runs (187 atoms): 51 to 85 s each on one H200.", "r²SCAN relaxation (187 atoms): 21 s on one H200.", "r²SCAN relaxation, 2 runs (187 to 188 atoms): 22 to 37 s each on one H100.", "r²SCAN single point, with a search for lower electronic states, in the DFT code, 3 runs (187 to 188 atoms): 160 to 392 s each on one H100.", "PBEsol single point, with a search for lower electronic states, in the DFT code, 3 runs (187 to 188 atoms): 52 to 70 s each on one H100.", "RPBE single point, with a search for lower electronic states, in the DFT code, 3 runs (187 to 188 atoms): 62 to 74 s each on one H100."]}